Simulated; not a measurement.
{"formula": "Zr2WO4(PO4)2", "space_group": "Pbcn", "property": "point defect", "of": {"defect": "Cl on O's site", "site": ["O", "8d", 0.1517, 0.0449, 0.9289]}, "method": {"name": "HSE06 supercell at one k-point, with the atoms held where r²SCAN left them after a search in PBEsol, and corrected for its size", "program": "VASP 6.6.1, with our DFT code for the band gap and the permittivities, and pydefect 0.10.1 for the correction"}, "notes": ["Only the nearest neighbours are listed, so longer bonds may be left out.", "In such a compound of W, HSE06's gap may be too wide as well as too narrow, and the levels' depths err with it.", "The remaining notes are on the crystal's structure and ground state.", "In a wide-gap oxide of Ti, V, Nb, Ta, Mo or W, the gap in r²SCAN is typically 0 to 15% below the measured edge of absorption, by our tests."], "values": {"host_band_gap_eV": 5.28, "stable_charges": [1, -1], "transition_levels": [{"charges": "+1/-1", "above_valence_band_eV": 4.15, "below_conduction_band_eV": 1.12}]}, "structure": {"cell": {"a": 12.385, "b": 9.23, "c": 9.407}, "sites": [["Zr", "8d", 0.1307, 0.226, 0.0479], ["W", "4c", 0, 0.5384, 0.25], ["P", "8d", 0.1433, 0.1169, 0.3947], ["O", "8d", 0.0279, 0.1698, 0.4168], ["O", "8d", 0.0701, 0.3503, 0.8727], ["O", "8d", 0.0939, 0.4263, 0.1602], ["O", "8d", 0.1517, 0.0449, 0.9289], ["O", "8d", 0.1764, 0.1412, 0.239], ["O", "8d", 0.2192, 0.2008, 0.4935]], "relaxed_in": "r²SCAN", "starting_structure": "a calculated one from the Materials Project"}, "ground_state": {"method": "r²SCAN", "program": "our DFT code", "energy_above_hull_meV_per_atom": 5, "magnetic_order": "none"}, "notes_on_the_results": {"notes": ["Charges from +1 to −1 were calculated, in a supercell of 68 atoms whose images lie 9.2 Å apart. There, at one mean-value k-point, away from Γ, VASP relaxed 13 defect structures with PBEsol, and then, with r²SCAN, the best at each charge that the defect held. A relaxation stops, often at its first step in the second functional, once it is predicted to gain under 4 meV more in the first or 8 meV in the second, and that gain is counted. One that runs out of steps may have up to 50 meV left. The size correction (after Kumagai and Oba) uses a static permittivity of 8.0 to 9.4 by axis. Of three sites it is on the one that is lowest at a charge of +1, by 0.16 and 0.35 eV in PBEsol. Its other charges were started only there, and on another site its levels may differ. Of the six sites that O has, only three were calculated.", "VASP then ran HSE06 on three of the defect's structures and on the perfect cell, with the atoms held. Those are the states that were stable in r²SCAN or might become so, and the hybrid hasn't tested any other charge. The valence-band top is the perfect cell's highest level, moved by r²SCAN's step from its k-point to the true top, and the gap of 5.3 eV is HSE06's by our DFT code. These values leave out spin–orbit coupling, which narrows the ground state's gap by 0.02 eV.", "As the Fermi level rises through the gap, the defect's charge goes from +1 to −1. (+1/−1) lies 4.15 eV above the valence-band top and 1.12 eV below the conduction-band bottom. It takes more than one electron at once (negative U), and there the charge 0 lies 0.23 eV higher.", "Counting from the valence-band top, the study from r²SCAN's energies, in the same gap, has (+1/0) at 3.75 eV; (0/−1) unsettled at 4.32 eV. That study's energy at a charge of 0 isn't plain r²SCAN's, whose self-interaction tends to spread a carrier. The trapped electron's energy is taken from its orbital, as calculated in the same structure without that carrier.", "At a charge of +1, it has 1 P at 2.08 Å and 1 Zr at 2.70 Å, where O had 1 P at 1.53 Å and 1 Zr at 2.03 Å, and lies 0.9 Å off the site. At a charge of −1, it has 1 Zr at 2.37 Å, where O had 1 P at 1.53 Å and 1 Zr at 2.03 Å (of which 1 P is now 3.36 Å away), and lies 0.7 Å off the site, and one P atom has moved 1.6 Å away from the defect's site.", "With self-interaction taken out, the study in r²SCAN traps an electron 1.52 eV from the conduction-band bottom, at a charge of 0. Methods can differ by half an eV or more on such a carrier, even on one structure."], "on_the_method": {"known_error": "Twenty donors' levels were 0.13 eV from measured ones on average, but the eight deeper than 0.1 eV were 0.3 off and the worst 1.2."}}, "run_times": {"this_property": ["Our DFT code, HSE06 single point with band energies (68 atoms, 4 k-points, bands at 3 k-points): 6.5 min on 32 vCPUs (AMD EPYC).", "Our DFT code, r²SCAN single point with band energies (68 atoms, 24 k-points, bands at 4 k-points): 24 s on 16 vCPUs (AMD EPYC).", "Our DFT code, r²SCAN DFPT Γ-point phonons, permittivity and Born charges with their ground state (68 atoms, 8 k-points, further k-points of its own for the field's response): 4.9 min on 16 vCPUs (AMD EPYC).", "pydefect, finite-size charge corrections, 17 runs: 2 to 3 s each on 4 vCPUs (AMD EPYC), summing to 46 s.", "Its runs, timed or not, include those on the perfect crystal, and the semilocal search for the defect's structures."]}}